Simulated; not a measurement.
{"formula": "LaV2O6(IO3)", "space_group": "Pbcm", "property": "point defect", "of": {"defect": "Mg on La's site"}, "method": {"name": "HSE06 supercell at one k-point, with the atoms held where r²SCAN left them after a search in PBEsol, and corrected for its size", "program": "VASP 6.6.1, with our DFT code for the band gap and the permittivities, and pydefect 0.10.1 for the correction"}, "notes": ["Charges from +3 to −1 were calculated, in a supercell of 104 atoms whose images lie 10.2 Å apart. There, at one mean-value k-point, away from Γ, VASP relaxed 17 defect structures with PBEsol, and then, with r²SCAN, the best at each charge that the defect held. A relaxation stops, often at its first step in the second functional, once it is predicted to gain under 4 meV more in the first or 8 meV in the second, and that gain is counted. One that runs out of steps may have up to 50 meV left. The size correction (after Kumagai and Oba) uses a static permittivity of 12 to 22 by axis.", "This Mg has no valence electron left to give once the defect's charge is −1, so at +3 the further holes are on the host's atoms. Only the nearest neighbours are listed, so longer bonds may be left out.", "In such a compound of V, HSE06's gap may be too wide as well as too narrow, and the levels' depths err with it.", "The remaining notes are on the crystal's structure and ground state.", "In our tests on thirteen oxides of pentavalent V, the gap in r²SCAN was from 13% narrower than the measured one to 30% wider, and more often wider."], "caution": "Some of these results are doubtful; see the notes after them.", "structure": {"cell": {"a": 7.105, "b": 14.63, "c": 7.285}, "sites": [["La", "4d", 0.1521, 0.0485, 0.25], ["V", "4c", 0.4726, 0.25, 0], ["V", "4d", 0.1789, 0.7711, 0.25], ["I", "4d", 0.2961, 0.4421, 0.25], ["O", "4c", 0.7442, 0.25, 0], ["O", "4d", 0.0095, 0.6951, 0.25], ["O", "4d", 0.0833, 0.8735, 0.25], ["O", "4d", 0.4619, 0.7768, 0.25], ["O", "4d", 0.4773, 0.9953, 0.25], ["O", "8e", 0.1761, 0.5082, 0.0718], ["O", "8e", 0.3404, 0.1591, 0.0416]], "relaxed_in": "r²SCAN", "starting_structure": "a measured one from the Crystallography Open Database"}, "values": {"host_band_gap_eV": 3.95, "stable_charges": null, "transition_levels": [{"charges": "+3/-1", "above_valence_band_eV": null, "below_conduction_band_eV": null}]}, "ground_state": {"method": "r²SCAN", "program": "our DFT code", "energy_above_hull_meV_per_atom": 0, "magnetic_order": "none"}, "notes_on_the_results": {"notes": ["VASP then ran HSE06 on five of the defect's structures and on the perfect cell, with the atoms held. Those are the states that were stable in r²SCAN or might become so, and the hybrid hasn't tested any other charge. The valence-band top is the perfect cell's highest level, moved by r²SCAN's step from its k-point to the true top, and the gap of 4.0 eV is HSE06's by our DFT code. These values leave out spin–orbit coupling, which hardly changes the ground state's gap.", "As the Fermi level rises through the gap, the defect's charge seems to go from +3 to −1. (+3/−1) isn't settled: at a charge of +2, its electron might trap itself in so polar a crystal, and no distortion that would trap it was calculated. Whatever that state's energy, the charges +3 and +1 cross 1.38 eV above the valence-band top and 2.57 eV below the conduction-band bottom. The charge of −1 may not be stable at all, since the state at a charge of +2 may lie lower.", "Counting from the valence-band top, the study from r²SCAN's energies, in the same gap, has (+3/−1) unsettled at 1.18 eV.", "At a charge of −1, it has 6 O at 2.07 to 2.33 Å, where La had 9 O at 2.43 to 2.73 Å (of which 3 O are now 3.31 to 3.58 Å away), and lies 0.7 Å off the site. At a charge of +3, it has 5 O at 2.04 to 2.18 Å, where La had 9 O at 2.43 to 2.73 Å (of which 4 O are now 3.07 to 3.27 Å away), and lies 0.5 Å off the site, and 2 O atoms have moved 0.8 to 1.1 Å towards the defect's site.", "At a charge of +3, HSE06 leaves a force of 0.8 eV/Å, net of any in the perfect cell, on an atom, so that state might gain up to some tenths of an eV by relaxing.", "Not every starting structure settled in the search for a distortion that traps a hole at a charge of −1, so a lower state at a charge of 0 may have been missed.", "These further numbers aren't settled. By HSE06's own states, at +3, +1, 0 and −1, (+3/−1) lies 1.21 eV above the valence-band top."], "on_the_method": {"known_error": "Only two deep acceptors' levels were checked, which were 0.06 and 0.13 eV deeper than measured."}}, "run_times": {"this_property": ["Our DFT code, r²SCAN single point (52 atoms, 18 k-points): 28 s on 4 vCPUs (AMD EPYC).", "Our DFT code, HSE06 single point with band energies (52 atoms, 18 k-points, bands at 1 k-point): 7.7 min on 32 vCPUs (AMD EPYC).", "Our DFT code, r²SCAN single point with band energies (52 atoms, 24 k-points, bands at 4 k-points): 16 s on 16 vCPUs (AMD EPYC).", "Our DFT code, r²SCAN DFPT Γ-point phonons, permittivity and Born charges with their ground state (52 atoms, 24 k-points, further k-points of its own for the field's response): 6.4 min on 16 vCPUs (AMD EPYC).", "pydefect, finite-size charge corrections, 34 runs: 2 to 8 s each on 4 vCPUs, summing to 1.8 min.", "Its runs, timed or not, include those on the perfect crystal, and the semilocal search for the defect's structures."]}}